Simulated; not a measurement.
{"formula": "Zr6P2S", "space_group": "C2/m", "property": "plasma frequency and Fermi velocity", "method": {"name": "r²SCAN", "program": "The DFT code and BoltzTraP2 26.3.1", "known_error": "In our tests on 28 metals, its plasma frequencies missed the measured ones by 13% in the median and were mostly too high, most of all in the magnets Fe and FeSn, at 1.7 and 2.6 times the measured."}, "notes": ["BoltzTraP2 interpolated the bands from 896 irreducible k-points. The sums over the Fermi surface are at 300 K, without spin–orbit coupling. The plasma frequency is Drude's, unscreened. All electrons are taken to have one mean free path λ, which isn't calculated. Correlations that make electrons heavier are left out."], "structure": {"cell": {"a": 11.503, "b": 3.587, "c": 8.482, "beta": 91.32}, "sites": [["Zr", "4i", 0.0669, 0, 0.7226], ["Zr", "4i", 0.3503, 0, 0.94], ["Zr", "4i", 0.3543, 0, 0.5633], ["P", "4i", 0.26, 0, 0.2559], ["S", "2a", 0, 0, 0]], "relaxed_in": "r²SCAN", "starting_structure": "a calculated one from the Alexandria database"}, "values": {"plasma_frequency_eV": 2.82, "rms_fermi_velocity_1e5_m_per_s": 2.88, "resistivity_times_mean_free_path_1e-16_ohm_m2": 18.9, "lowest_plasma_frequency_eV": 2.53, "highest_plasma_frequency_eV": 3.11, "resistivity_times_mean_free_path_along_best_axis_1e-16_ohm_m2": 15.6, "resistivity_times_mean_free_path_along_worst_axis_1e-16_ohm_m2": 24.1}, "ground_state": {"method": "r²SCAN", "program": "dft", "energy_above_hull_meV_per_atom": 51, "magnetic_order": "none"}, "notes_on_the_results": {"notes": ["The plasma frequency is 3.11 eV along b, 2.78 at 3° from [10−1] and 2.53 at 21° from [101], with a root mean square of 2.82. On their own k-mesh, these sums have 0.71 states per eV and atom at the Fermi level.", "The resistivity times λ is 15.6 × 10⁻¹⁶ Ω m² along b, 19.0 at 11° from [10−1] and 24.1 at 25° from the normal to the ab plane, with a harmonic mean of 18.9."]}, "run_times": {"this_property": ["r²SCAN single point with band energies, 5 runs (9 atoms, 288 k-points): from 11 s (bands at 320 k-points) to 16 s (bands at 896 k-points) on 16 vCPUs (AMD EPYC), summing to 67 s.", "BoltzTraP2, band interpolation and Boltzmann transport, 3 runs (9 atoms, 6 bands): from 3 s (124 irreducible k-points) to 5 s (896 irreducible k-points) on 4 vCPUs, summing to 12 s.", "Together these used 19 vCPU-minutes."]}}